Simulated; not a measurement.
{"material": "Au(001) on BP(110) (zinc blende structure)", "family": "metal films on covalent crystals", "design": {"metal": "Au(001)", "substrate": "BP(110)"}, "interface": "Au(001) on BP(110) (zinc blende structure)", "metal_structure": "fcc", "model": "A clean film on a clean face, at 0 K. It is strained to a common cell with at least six of its atoms to a layer, and never to a smaller one or a multiple of that, even where the two lattices match, so it usually meets the face at many different sites. The work of adhesion is the work to part them, or twice the metal's surface energy if that is less. The contact angle follows from it by the Young–Dupré equation.", "method": "r²SCAN+rVV10 with PAW at 450 eV, in the DFT code. The learned potential PET-MAD searched for the face's reconstruction and the film's placing, and DFT relaxed the lowest that it found, with the ceramic's lower half held and the film's outer layers rigid. There is no dipole correction. Each material's crystal and surface energy, and an insulator's band edges, were calculated once beforehand, and aren't among this design's timed runs.", "check_against_measurements": {"summary": "This method failed its check. The work of adhesion was compared with published wetting, mostly read at second hand. Nearly all is of liquid drops, whose works were divided by 0.78, the median ratio of the liquids' measured tensions to the calculated surface energies. On 27 pairs, changes were 0.65 J/m² off, where 0.45 was allowed and predicting none gives 0.61, and the values were 0.7 J/m² too high on average, perhaps because the measured faces were oxidised. Changes of metal on one crystal were 0.44 off, against 0.70, and changes of crystal 0.92, against 0.36. The angle was not scored, and the height and the barrier are unchecked. Only six of the listed crystals were compared, and no film of Sb, Bi or a compound.", "properties": {}}, "work_of_adhesion_J_per_m2": 1.86, "work_to_part_J_per_m2": 1.86, "work_to_part_before_sides_relax_J_per_m2": 2.87, "work_to_part_by_PET_MAD_J_per_m2": 1.4, "given_back_as_sides_relax_J_per_m2": {"film": 0.31, "ceramic": 0.7}, "contact_angle_degrees": 70, "metal_surface_energy_J_per_m2": 1.39, "ceramic_surface_energy_mean_of_both_faces_J_per_m2": 2.31, "first_layer_above_highest_ceramic_atom_angstrom": 1.96, "first_layer_to_nearest_ceramic_atom": {"Au–B": {"least_angstrom": 2.2, "mean_angstrom": 2.63, "film_atoms": 10, "film_atoms_near_the_least": 6, "near_means_within_angstrom": 0.35}, "Au–P": {"least_angstrom": 2.34, "mean_angstrom": 2.62, "film_atoms": 10, "film_atoms_near_the_least": 6, "near_means_within_angstrom": 0.35}}, "in_the_top_angstrom_of_a_cell_of_the_bare_face": "1 P and 1 B", "area_angstrom2": 87.1, "film_principal_strains": [0.0481, -0.0118], "angle_as_laid_between_film_shortest_in_plane_bond_and_face_shortest_repeat_degrees": 27.9, "k_mesh": [4, 2, 1], "electron_barrier_with_HSE06_edges_eV": 1.31, "ceramic_HSE06_gap_on_its_mesh_eV": 1.99, "barrier_range_over_the_middle_atoms_eV": 0.32, "barrier_definition": "The bulk's HSE06 conduction edge, lined up on the electrostatic potential at the slab's middle atoms, less the slab's r²SCAN+rVV10 Fermi level. The range is the span of those atoms' line-ups. That span is between single sites of a thin, relaxed slab, and isn't the mean's error. In 173 test designs the innermost atoms alone moved the mean by at most about 0.25 eV.", "bulk_HSE06_and_r2SCAN_edges_seconds_on_16_CPUs": 7, "structure_relaxed_by_PET_MAD": {"cell_angstrom": [[6.406, 0.0, 0.0], [0.0, 13.59, 0.0], [0.0, 0.0, 27.487]], "elements": ["B", "B", "B", "B", "B", "B", "P", "P", "P", "P", "P", "P", "B", "B", "B", "B", "B", "B", "P", "P", "P", "P", "P", "P", "B", "B", "B", "B", "B", "B", "P", "P", "P", "P", "P", "P", "B", "B", "B", "B", "B", "B", "P", "P", "P", "P", "P", "P", "B", "B", "B", "B", "B", "B", "P", "P", "P", "P", "P", "P", "B", "B", "B", "B", "B", "B", "P", "P", "P", "P", "P", "P", "Au", "Au", "Au", "Au", "Au", "Au", "Au", "Au", "Au", "Au", "Au", "Au", "Au", "Au", "Au", "Au", "Au", "Au", "Au", "Au", "Au", "Au", "Au", "Au", "Au", "Au", "Au", "Au", "Au", "Au", "Au", "Au", "Au", "Au", "Au", "Au", "Au", "Au", "Au", "Au"], "positions_angstrom": [[1.602, 2.015, 5.973], [1.602, 6.545, 5.973], [1.602, 11.075, 5.973], [4.805, 2.015, 5.973], [4.805, 6.545, 5.973], [4.805, 11.075, 5.973], [0.0, 1.071, 5.5], [0.0, 5.601, 5.5], [0.0, 10.131, 5.5], [3.204, 1.071, 5.5], [3.204, 5.601, 5.5], [3.204, 10.131, 5.5], [0.0, 13.589, 7.23], [0.0, 4.529, 7.23], [0.0, 9.059, 7.23], [3.203, 13.589, 7.23], [3.203, 4.529, 7.23], [3.203, 9.059, 7.23], [1.602, 3.426, 7.231], [1.602, 7.956, 7.231], [1.602, 12.486, 7.231], [4.805, 3.426, 7.231], [4.805, 7.956, 7.231], [4.805, 12.486, 7.231], [1.602, 2.265, 8.842], [1.602, 6.795, 8.842], [1.602, 11.325, 8.842], [4.805, 2.265, 8.842], [4.805, 6.795, 8.842], [4.805, 11.325, 8.842], [0.0, 1.132, 8.842], [0.0, 5.662, 8.842], [0.0, 10.192, 8.842], [3.203, 1.132, 8.842], [3.203, 5.662, 8.842], [3.203, 10.192, 8.842], [0.003, 0.008, 10.482], [0.001, 4.511, 10.411], [-0.007, 9.071, 10.452], [3.205, 0.013, 10.472], [3.206, 4.511, 10.419], [3.199, 9.067, 10.448], [1.604, 3.393, 10.449], [1.601, 7.946, 10.426], [1.596, 12.446, 10.476], [4.812, 3.388, 10.452], [4.803, 7.95, 10.418], [4.796, 12.446, 10.487], [1.641, 2.299, 12.093], [1.598, 6.771, 11.964], [1.564, 11.261, 12.068], [4.85, 2.303, 12.101], [4.806, 6.765, 11.937], [4.761, 11.276, 12.109], [6.441, 1.175, 12.121], [6.412, 5.687, 11.955], [6.352, 10.15, 12.123], [3.227, 1.188, 12.089], [3.224, 5.674, 11.98], [3.154, 10.143, 12.122], [0.01, 13.481, 13.572], [0.128, 4.628, 13.533], [-0.129, 8.889, 13.641], [3.176, 13.58, 13.586], [3.364, 4.6, 13.57], [3.083, 8.798, 13.554], [1.727, 3.573, 13.629], [1.44, 7.771, 13.646], [1.617, 12.427, 13.645], [4.948, 3.515, 13.704], [4.695, 7.751, 13.612], [4.766, 12.506, 13.656], [6.783, 13.606, 15.849], [4.413, 11.938, 15.939], [8.169, 11.01, 15.592], [5.328, 15.972, 15.759], [9.352, 14.61, 15.555], [7.191, 19.633, 15.262], [4.031, 19.58, 15.287], [8.067, 17.066, 15.994], [5.866, 23.113, 15.722], [9.486, 22.226, 15.83], [8.808, 12.767, 17.896], [6.324, 11.353, 17.937], [3.707, 10.11, 17.989], [7.489, 15.404, 18.009], [4.897, 14.169, 17.903], [8.824, 19.54, 17.715], [6.199, 18.351, 17.712], [3.705, 16.924, 17.907], [7.523, 22.173, 17.85], [4.921, 20.919, 17.75], [6.889, 13.448, 19.937], [4.326, 12.089, 19.937], [8.17, 10.73, 19.937], [5.607, 16.166, 19.937], [9.451, 14.807, 19.937], [6.889, 20.243, 19.937], [4.326, 18.884, 19.937], [8.17, 17.525, 19.937], [5.607, 22.961, 19.937], [9.451, 21.602, 19.937], [8.811, 12.769, 21.987], [6.248, 11.41, 21.987], [3.686, 10.051, 21.987], [7.529, 15.487, 21.987], [4.967, 14.128, 21.987], [8.811, 19.564, 21.987], [6.248, 18.205, 21.987], [3.686, 16.846, 21.987], [7.529, 22.282, 21.987], [4.967, 20.923, 21.987]]}, "structure_relaxed_by_DFT": {"cell_angstrom": [[6.406, 0.0, 0.0], [0.0, 13.59, 0.0], [0.0, 0.0, 27.487]], "elements": ["B", "B", "B", "B", "B", "B", "P", "P", "P", "P", "P", "P", "B", "B", "B", "B", "B", "B", "P", "P", "P", "P", "P", "P", "B", "B", "B", "B", "B", "B", "P", "P", "P", "P", "P", "P", "B", "B", "B", "B", "B", "B", "P", "P", "P", "P", "P", "P", "B", "B", "B", "B", "B", "B", "P", "P", "P", "P", "P", "P", "B", "B", "B", "B", "B", "B", "P", "P", "P", "P", "P", "P", "Au", "Au", "Au", "Au", "Au", "Au", "Au", "Au", "Au", "Au", "Au", "Au", "Au", "Au", "Au", "Au", "Au", "Au", "Au", "Au", "Au", "Au", "Au", "Au", "Au", "Au", "Au", "Au", "Au", "Au", "Au", "Au", "Au", "Au", "Au", "Au", "Au", "Au", "Au", "Au"], "positions_angstrom": [[1.602, 2.015, 5.973], [1.602, 6.545, 5.973], [1.602, 11.075, 5.973], [4.805, 2.015, 5.973], [4.805, 6.545, 5.973], [4.805, 11.075, 5.973], [0.0, 1.071, 5.5], [0.0, 5.601, 5.5], [0.0, 10.131, 5.5], [3.204, 1.071, 5.5], [3.204, 5.601, 5.5], [3.204, 10.131, 5.5], [0.0, 13.589, 7.23], [0.0, 4.529, 7.23], [0.0, 9.059, 7.23], [3.203, 13.589, 7.23], [3.203, 4.529, 7.23], [3.203, 9.059, 7.23], [1.602, 3.426, 7.231], [1.602, 7.956, 7.231], [1.602, 12.486, 7.231], [4.805, 3.426, 7.231], [4.805, 7.956, 7.231], [4.805, 12.486, 7.231], [1.602, 2.265, 8.842], [1.602, 6.795, 8.842], [1.602, 11.325, 8.842], [4.805, 2.265, 8.842], [4.805, 6.795, 8.842], [4.805, 11.325, 8.842], [0.0, 1.132, 8.842], [0.0, 5.662, 8.842], [0.0, 10.192, 8.842], [3.203, 1.132, 8.842], [3.203, 5.662, 8.842], [3.203, 10.192, 8.842], [0.003, 0.008, 10.486], [0.005, 4.51, 10.407], [-0.01, 9.07, 10.449], [3.204, 0.013, 10.474], [3.208, 4.51, 10.416], [3.199, 9.066, 10.445], [1.607, 3.396, 10.444], [1.6, 7.951, 10.422], [1.596, 12.448, 10.472], [4.815, 3.391, 10.446], [4.803, 7.954, 10.411], [4.795, 12.451, 10.485], [1.64, 2.302, 12.081], [1.603, 6.772, 11.95], [1.563, 11.25, 12.048], [4.853, 2.305, 12.088], [4.811, 6.763, 11.916], [4.758, 11.271, 12.093], [6.442, 1.178, 12.12], [6.42, 5.69, 11.942], [6.348, 10.145, 12.114], [3.228, 1.195, 12.086], [3.231, 5.678, 11.967], [3.153, 10.136, 12.114], [0.014, 13.486, 13.57], [0.13, 4.642, 13.525], [-0.134, 8.894, 13.637], [3.175, 13.58, 13.579], [3.363, 4.612, 13.557], [3.084, 8.803, 13.553], [1.729, 3.586, 13.603], [1.436, 7.778, 13.622], [1.612, 12.423, 13.606], [4.951, 3.526, 13.679], [4.696, 7.754, 13.58], [4.77, 12.506, 13.625], [6.807, 13.668, 15.774], [4.386, 11.989, 15.892], [8.132, 11.02, 15.534], [5.355, 16.032, 15.741], [9.398, 14.624, 15.523], [7.157, 19.662, 15.24], [4.022, 19.586, 15.258], [8.141, 17.107, 15.944], [5.812, 23.138, 15.683], [9.438, 22.226, 15.78], [8.81, 12.782, 17.782], [6.332, 11.392, 17.84], [3.724, 10.114, 17.894], [7.495, 15.413, 17.909], [4.899, 14.164, 17.804], [8.815, 19.556, 17.642], [6.18, 18.358, 17.604], [3.714, 16.934, 17.838], [7.503, 22.186, 17.772], [4.934, 20.931, 17.661], [6.893, 13.451, 19.787], [4.33, 12.092, 19.787], [8.174, 10.733, 19.787], [5.611, 16.169, 19.787], [9.455, 14.81, 19.787], [6.893, 20.246, 19.787], [4.33, 18.887, 19.787], [8.174, 17.528, 19.787], [5.611, 22.964, 19.787], [9.455, 21.605, 19.787], [8.815, 12.771, 21.837], [6.252, 11.412, 21.837], [3.69, 10.053, 21.837], [7.533, 15.489, 21.837], [4.971, 14.13, 21.837], [8.815, 19.566, 21.837], [6.252, 18.207, 21.837], [3.69, 16.848, 21.837], [7.533, 22.284, 21.837], [4.971, 20.925, 21.837]]}, "run_times": ["search of a film's placings with PET-MAD (112 atoms): 55 s on 16 vCPUs (Intel Xeon).", "r²SCAN+rVV10 relaxation of a slab, 5 runs (40 to 112 atoms): 44 to 623 s each on 16 vCPUs (AMD EPYC, Intel Xeon).", "r²SCAN+rVV10 levels of a slab (112 atoms): 87 s on 16 vCPUs (AMD EPYC)."]}